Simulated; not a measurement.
{"formula": "Ba2RhPtN", "space_group": "P4/mmm", "property": "magnetic ground state among collinear orders", "method": {"name": "r²SCAN+rVV10", "program": "dft", "known_error": "On metals with no moment on V to Ni or in an f shell in our tests, it told rightly whether a magnet has a net moment or is an antiferromagnet in 4 of 7, gave moments to 7 of 18 that have no magnetic order, and made weak magnets' moments several times too large. Its competing phases and elements may have used any of our builds. Put on one zero, their energies agreed within 0.13 meV per atom in nine of ten, but about one magnetic run in fifty ended in another state."}, "notes": ["The moments are spins alone, and a site's is that within a sphere whose radius is about 0.4 of its atom's shortest bond.", "The values leave out spin–orbit coupling."], "caution": "Some of these results are doubtful; see the notes after them.", "structure": {"cell": {"a": 5.644, "c": 3.742}, "sites": [["Ba", "2e", 0, 0.5, 0.5], ["Rh", "1a", 0, 0, 0], ["Pt", "1c", 0.5, 0.5, 0], ["N", "1b", 0, 0, 0.5]], "relaxed_in": "r²SCAN+rVV10", "starting_structure": "a calculated one from the Alexandria database"}, "values": {"magnetic_order": "antiferromagnetic", "kind_of_order_is_decided_in_this_method": true, "net_moment_μB_per_formula_unit": 0.0, "site_moments_μB": {"Rh": [0.25, -0.25]}, "list_of_orders": [{"order": "the ground state's order (spins opposed in all of the Rh–Rh pairs at 3.74 Å and half at 5.64 Å)", "energy_meV_per_magnetic_atom": -15.3}, {"order": "spins opposed in all of the Rh–Rh pairs at 3.74 Å and all at 5.64 Å", "energy_meV_per_magnetic_atom": -13.6}, {"order": "spins opposed in all of the Rh–Rh pairs at 3.74 Å and none at 5.64 Å", "energy_meV_per_magnetic_atom": -12.0}, {"order": "parallel spins (0.1 μB on Rh)", "energy_meV_per_magnetic_atom": 0}]}, "ground_state": {"method": "r²SCAN+rVV10", "program": "dft", "energy_above_hull_meV_per_atom": 68}, "notes_on_the_results": {"notes": ["By their coarse meshes of k-points, the list's energies can be several meV off.", "Spins are opposed in all of the Rh–Rh pairs at 3.74 Å. The spins form alternating (101) layers, 3.1 Å apart. The pairs that N bridges at over 140° are Rh–N–Rh at 3.74 Å (180°), all opposed. Only some starts reach its moments, and DFT often gives such a metal moments that the real one lacks, so this one's may not be real.", "This is the lowest state found from seven collinear starts. The list's distances and energies, per Rh, are from rougher runs with fewer k-points, on the structure relaxed from parallel spins. With the full k-points, and relaxed only where that promised a gain, this state lies 9.8 meV per Rh below the state without moments. Relaxing this order promised next to no gain, so its structure is the one to which the parallel start relaxed. The list leaves out the state without moments, which lies at +1.0.", "The ground state's bands, in r²SCAN+rVV10, touch or overlap only slightly, and that functional can close a real gap.", "Spin–orbit coupling takes the ground state's density of states at the Fermi level from 0.07 to 0.12 per eV per atom."]}}